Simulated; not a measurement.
{"material": "ScH₂ on O-terminated diamond(001)", "family": "contacts to diamond", "design": {"semiconductor": "diamond", "face": "(001)", "contact": "ScH2", "termination": "O"}, "name": "ScH₂ on O-terminated diamond(001)", "semiconductor": "diamond", "semiconductor_face": "(001)", "contact": "ScH2", "contact_structure": "relaxed from COD 9009038", "contact_space_group": "Fm-3m", "spin": "none, so any magnetic order is left out", "terminating_element": "O", "segregated_element": null, "method": "Periodic cells of alternating semiconductor and contact, each with two interfaces and its own orientation of the contact, which takes the strain. The learned potential PET-MAD chose each cell's endings and arrangement. Our DFT code then relaxed all but the semiconductor's middle in r²SCAN (PAW, 480 eV). A barrier joins r²SCAN's Fermi level to the bulk's HSE06 band edges through the electrostatic potential in that middle, with spin–orbit coupling in the valence edge. It and the interface energy are means of the cell's two interfaces. The interface energy is against the bulk semiconductor and the strained contact, whose strain energy is the learned potential's, at the chemical potentials given, which are in the middle of any range that is left free, and against the pure element for any added atoms. That with no reservoir has each cell at the potentials that favour it least, of those that the two crystals allow. A relaxation has settled once its forces are under 0.12 eV/Å and the next step promises under 0.03 eV, or once they are under 0.35 eV/Å and two steps have gained under 0.03 eV.", "check_against_measurements": {"summary": "This method failed its comparison with measurements on such contacts. Against published hole barriers of 38 contacts on bare or terminated diamond, it was 0.62 eV off (root mean square), and 0.31 eV too high on average. The difference between two contacts or terminations was 0.66 eV off, which ties with the 0.67 eV of predicting none. Compounds and interface energies are unchecked. That comparison came before terminated faces were made to keep their order, and a rerun of most of those cases was no better. The calculated gap is 5.30 eV, against a measured 5.47 (as quoted by Baumann and Nemanich, Journal of Applied Physics 83, 2072, 1998). So these values are this method's, and aren't known to be a real contact's.", "properties": {}}, "notes": ["with one cell, the barrier is that of the arrangement found, and another search could give a different one", "the interface energy includes the added atoms' binding, against their own gas or crystal, so it can be negative", "every interface is clean and at 0 K; the search lets the outer 3 to 4 Å of each crystal mix, which for a reactive metal can take up most or all of the contact, as that may be only 11 Å thick", "the search is short and can miss the lowest arrangement, and the barriers have no image lowering or band bending", "the k-mesh is shifted to leave out the zone's centre, so states at a band's very edge aren't sampled; a negative barrier means that the Fermi level lies in the band, and its size is rough", "VASP supplied the band edges' small steps from the k-mesh to the true extrema, and the spin–orbit shift", "each face has one terminating atom for each of its outer atoms, and the search favoured arrangements that keep that layer on it under the contact"], "electron_barrier_eV": 3.8, "hole_barrier_eV": 1.49, "hse06_band_gap_eV": 5.3, "interface_energy_J_per_m2": -6.87, "interface_energy_with_no_reservoir_J_per_m2": -6.15, "values_are": "means over the cells", "cells_without_a_result": 0, "barrier_standard_error_eV": 0.52, "barrier_standard_error_is": "from the 0.52 eV by which such a contact's cells usually scatter", "chemical_potentials_against_the_elements_eV": {"C": 0.0, "Sc": -1.14, "H": -0.57}, "cells": [{"contact_face": "(100)", "contact_strains_percent": [5.7, 5.7], "area_angstrom2": 25.4, "formula": "C88H20O8Sc12", "electron_barrier_eV": 3.8, "hole_barrier_eV": 1.49, "interface_energy_J_per_m2": -6.87, "k_mesh": [6, 6, 1], "largest_force_eV_per_angstrom": 0.148, "relaxation_settled": true, "thickest_mixed_layer_angstrom": 0.0, "contact_atoms": 32, "contact_atoms_over_3.6_angstrom_from_the_semiconductors": 28, "structure_from_the_learned_potential": {"lattice_angstrom": [[5.035, 0.0, 0.0], [0.0, 5.035, 0.0], [2.511, 1.24, 35.44]], "species": ["Sc", "Sc", "H", "H", "H", "H", "Sc", "Sc", "O", "O", "O", "O", "C", "C", "C", "C", "C", "C", "C", "C", "C", "C", "C", "C", "C", "C", "C", "C", "C", "C", "C", "C", "C", "C", "C", "C", "C", "C", "C", "C", "C", "C", "C", "C", "C", "C", "C", "C", "C", "C", "C", "C", "C", "C", "C", "C", "C", "C", "C", "C", "C", "C", "C", "C", "C", "C", "C", "C", "C", "C", "C", "C", "C", "C", "C", "C", "C", "C", "C", "C", "C", "C", "C", "C", "C", "C", "C", "C", "C", "C", "C", "C", "C", "C", "C", "C", "C", "C", "C", "C", "O", "O", "O", "O", "Sc", "Sc", "H", "H", "H", "H", "Sc", "Sc", "H", "H", "H", "H", "Sc", "Sc", "H", "H", "H", "H", "Sc", "Sc", "H", "H", "H", "H"], "cartesian_positions_angstrom": [[2.521, 2.527, -13.78], [0.003, 5.045, -13.778], [3.786, 3.784, -12.605], [3.784, 1.26, -12.605], [1.256, 3.782, -12.605], [1.255, 1.264, -12.602], [2.524, 5.039, -11.257], [0.005, 2.522, -11.101], [1.292, 1.255, -10.156], [3.75, 3.783, -10.151], [1.294, 3.784, -10.153], [3.751, 1.258, -10.152], [1.693, 1.266, -8.838], [1.698, 3.78, -8.834], [3.353, 3.782, -8.83], [3.346, 1.268, -8.834], [1.348, 5.041, -8.014], [1.349, 2.522, -8.02], [3.707, 2.523, -8.016], [3.702, 5.046, -8.017], [0.014, 2.521, -7.197], [0.005, 0.001, -7.203], [2.526, 0.012, -7.038], [2.526, 2.531, -7.038], [-0.002, 1.26, -6.278], [5.04, 3.781, -6.277], [2.52, 3.789, -6.179], [2.522, 1.271, -6.177], [1.249, 3.776, -5.338], [1.246, 1.262, -5.341], [3.794, 3.779, -5.342], [3.792, 1.264, -5.331], [1.247, 0.002, -4.449], [1.247, 2.52, -4.447], [3.788, 2.527, -4.445], [3.788, -0.001, -4.449], [2.518, 2.518, -3.561], [2.518, 0.0, -3.561], [0.0, 2.518, -3.561], [0.0, 0.0, -3.561], [2.518, 3.777, -2.67], [2.518, 1.259, -2.67], [0.0, 3.777, -2.67], [0.0, 1.259, -2.67], [3.777, 1.259, -1.78], [3.777, 3.777, -1.78], [1.259, 1.259, -1.78], [1.259, 3.777, -1.78], [3.777, 2.518, -0.89], [3.777, 5.036, -0.89], [1.259, 2.518, -0.89], [1.259, 5.036, -0.89], [0.0, 0.0, 0.0], [0.0, 2.518, 0.0], [2.518, 0.0, 0.0], [2.518, 2.518, 0.0], [0.0, 1.259, 0.89], [0.0, 3.777, 0.89], [2.518, 1.259, 0.89], [2.518, 3.777, 0.89], [1.259, 3.777, 1.78], [1.259, 1.259, 1.78], [3.777, 3.777, 1.78], [3.777, 1.259, 1.78], [1.259, 0.0, 2.67], [1.259, 2.518, 2.67], [3.777, 0.0, 2.67], [3.777, 2.518, 2.67], [2.518, 2.518, 3.561], [2.518, 0.0, 3.561], [5.036, 2.518, 3.561], [5.036, 0.0, 3.561], [5.046, 1.259, 4.444], [0.013, 3.776, 4.448], [2.527, 3.778, 4.45], [2.527, 1.257, 4.451], [3.797, 3.784, 5.335], [3.799, 1.269, 5.334], [1.258, 1.261, 5.336], [1.262, 3.78, 5.338], [1.241, 2.52, 6.221], [3.784, 2.526, 6.225], [3.79, 5.045, 6.219], [1.244, 5.039, 6.226], [2.512, 2.524, 7.067], [2.52, 5.041, 7.066], [5.034, 2.523, 7.16], [5.031, 0.005, 7.164], [2.506, 3.783, 7.926], [2.512, 1.265, 7.926], [5.026, 1.264, 8.085], [5.022, 3.779, 8.083], [3.69, 1.267, 8.905], [1.326, 3.779, 8.904], [1.331, 1.259, 8.899], [3.684, 3.779, 8.903], [1.673, 2.522, 9.719], [1.675, 5.035, 9.719], [3.332, 5.036, 9.715], [3.327, 2.527, 9.719], [1.274, 2.512, 11.039], [3.743, 0.014, 11.032], [3.737, 2.51, 11.034], [1.269, 0.01, 11.037], [5.023, 3.779, 11.982], [2.508, 1.26, 12.138], [1.24, 5.033, 13.489], [1.243, 2.516, 13.488], [3.766, 2.51, 13.49], [3.772, 0.002, 13.49], [5.027, 1.258, 14.662], [2.509, 3.776, 14.665], [1.25, 5.029, 15.807], [3.77, 2.516, 15.807], [1.249, 2.516, 15.809], [3.769, 5.03, 15.809], [2.512, 1.256, 17.007], [5.029, 3.774, 17.008], [3.772, 5.029, 18.163], [1.254, 2.511, 18.163], [3.771, 2.51, 18.164], [1.253, 5.029, 18.164], [5.031, 1.253, 19.318], [2.513, 3.77, 19.318], [1.256, 5.023, 20.516], [3.772, 2.509, 20.516], [1.256, 2.509, 20.519], [3.771, 5.023, 20.519]]}, "structure_relaxed_in_r2scan": {"lattice_angstrom": [[5.035, 0.0, 0.0], [0.0, 5.035, 0.0], [2.514, 1.254, 35.202]], "species": ["Sc", "Sc", "H", "H", "H", "H", "Sc", "Sc", "O", "O", "O", "O", "C", "C", "C", "C", "C", "C", "C", "C", "C", "C", "C", "C", "C", "C", "C", "C", "C", "C", "C", "C", "C", "C", "C", "C", "C", "C", "C", "C", "C", "C", "C", "C", "C", "C", "C", "C", "C", "C", "C", "C", "C", "C", "C", "C", "C", "C", "C", "C", "C", "C", "C", "C", "C", "C", "C", "C", "C", "C", "C", "C", "C", "C", "C", "C", "C", "C", "C", "C", "C", "C", "C", "C", "C", "C", "C", "C", "C", "C", "C", "C", "C", "C", "C", "C", "C", "C", "C", "C", "O", "O", "O", "O", "Sc", "Sc", "H", "H", "H", "H", "Sc", "Sc", "H", "H", "H", "H", "Sc", "Sc", "H", "H", "H", "H", "Sc", "Sc", "H", "H", "H", "H"], "cartesian_positions_angstrom": [[2.518, 2.518, -13.754], [0.001, 5.036, -13.756], [3.79, 3.778, -12.592], [3.79, 1.26, -12.592], [1.246, 3.778, -12.592], [1.246, 1.259, -12.592], [2.517, 5.035, -11.276], [-0.0, 2.517, -11.102], [1.287, 1.254, -10.157], [3.747, 3.78, -10.158], [1.288, 3.781, -10.159], [3.747, 1.254, -10.157], [1.69, 1.262, -8.839], [1.692, 3.773, -8.841], [3.344, 3.772, -8.84], [3.342, 1.261, -8.84], [1.337, 5.034, -8.02], [1.338, 2.518, -8.022], [3.696, 2.517, -8.02], [3.696, 5.034, -8.021], [0.001, 2.517, -7.206], [-0.002, 0.0, -7.207], [2.517, -0.003, -7.038], [2.516, 2.514, -7.038], [-0.002, 1.26, -6.282], [5.037, 3.776, -6.282], [2.515, 3.773, -6.182], [2.519, 1.256, -6.18], [1.245, 3.777, -5.337], [1.245, 1.257, -5.343], [3.789, 3.776, -5.343], [3.79, 1.256, -5.338], [1.247, 0.001, -4.449], [1.246, 2.515, -4.451], [3.789, 2.518, -4.451], [3.789, -0.003, -4.45], [2.518, 2.518, -3.561], [2.518, 0.0, -3.561], [0.0, 2.518, -3.561], [0.0, 0.0, -3.561], [2.518, 3.777, -2.67], [2.518, 1.259, -2.67], [0.0, 3.777, -2.67], [0.0, 1.259, -2.67], [3.777, 1.259, -1.78], [3.777, 3.777, -1.78], [1.259, 1.259, -1.78], [1.259, 3.777, -1.78], [3.777, 2.518, -0.89], [3.777, 5.036, -0.89], [1.259, 2.518, -0.89], [1.259, 5.036, -0.89], [0.0, 0.0, 0.0], [0.0, 2.518, 0.0], [2.518, 0.0, 0.0], [2.518, 2.518, 0.0], [0.0, 1.259, 0.89], [0.0, 3.777, 0.89], [2.518, 1.259, 0.89], [2.518, 3.777, 0.89], [1.259, 3.777, 1.78], [1.259, 1.259, 1.78], [3.777, 3.777, 1.78], [3.777, 1.259, 1.78], [1.259, 0.0, 2.67], [1.259, 2.518, 2.67], [3.777, 0.0, 2.67], [3.777, 2.518, 2.67], [2.518, 2.518, 3.561], [2.518, 0.0, 3.561], [5.036, 2.518, 3.561], [5.036, 0.0, 3.561], [5.032, 1.259, 4.445], [-0.003, 3.777, 4.444], [2.515, 3.777, 4.455], [2.513, 1.258, 4.456], [3.788, 3.774, 5.339], [3.787, 1.257, 5.34], [1.241, 1.26, 5.342], [1.242, 3.777, 5.338], [1.244, 2.52, 6.23], [3.788, 2.516, 6.23], [3.787, 5.033, 6.228], [1.241, 5.035, 6.23], [2.516, 2.515, 7.072], [2.515, 5.035, 7.07], [5.034, 2.515, 7.171], [5.031, 0.001, 7.171], [2.517, 3.776, 7.926], [2.515, 1.257, 7.929], [5.033, 1.257, 8.098], [5.032, 3.776, 8.092], [3.695, 1.257, 8.91], [1.335, 3.776, 8.906], [1.335, 1.259, 8.91], [3.696, 3.776, 8.91], [1.696, 2.522, 9.726], [1.693, 5.031, 9.725], [3.345, 5.03, 9.73], [3.347, 2.52, 9.729], [1.291, 2.514, 11.043], [3.751, 0.004, 11.047], [3.75, 2.512, 11.047], [1.29, 0.003, 11.043], [5.038, 3.775, 11.988], [2.518, 1.257, 12.163], [1.245, 5.033, 13.481], [1.245, 2.514, 13.482], [3.788, 2.514, 13.482], [3.788, -0.003, 13.482], [5.034, 1.256, 14.648], [2.516, 3.773, 14.647], [1.25, 5.024, 15.755], [3.78, 2.522, 15.756], [1.25, 2.522, 15.755], [3.781, 5.025, 15.755], [2.515, 1.255, 16.928], [5.033, 3.773, 16.941], [3.774, 5.036, 18.049], [1.256, 2.51, 18.049], [3.774, 2.51, 18.049], [1.256, 5.036, 18.049], [5.032, 1.255, 19.171], [2.515, 3.773, 19.157], [1.262, 5.024, 20.341], [3.767, 2.522, 20.341], [1.262, 2.522, 20.341], [3.767, 5.024, 20.341]]}}], "notes_on_the_results": {"notes": ["the search could add or remove atoms at the chemical potentials given, as if from a reservoir, and the interface energy includes what that gained; had the two crystals been their only source, with pure elements left over, the same cells would give −6.15 J/m², or less if those elements reacted in turn"]}, "run_times": ["structure search with the learned potential PET-MAD, 5 runs (128 to 263 atoms): 1,225 to 2,718 s each on 16 vCPUs (AMD EPYC).", "r²SCAN relaxation in our DFT code (128 atoms): 279 s on 16 vCPUs (Intel Xeon).", "r²SCAN single point in our DFT code (128 atoms): 111 s on 16 vCPUs (AMD EPYC)."]}